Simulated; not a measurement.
{"formula": "Ge2TeSe", "space_group": "R3m", "property": "second-order optical susceptibility", "method": {"name": "r²SCAN perturbation theory to third order, for the electrons at low frequency with the ions held, on the structure from r²SCAN+rVV10", "program": "The DFT code, with our own scripts for the figures over directions", "known_error": "The error of these figures isn't known, since our tests against measurement counted no such run."}, "notes": ["The response has local fields but no excitons, and keeps r²SCAN's own gap, which is about 0.6 eV on its k-mesh, though a mesh can miss the band edges.", "If spin–orbit coupling, which this response leaves out, makes the real gap narrower than r²SCAN's is without it, the electrons' response is probably larger, and if it closes or inverts the gap these values don't hold.", "The remaining notes are on the crystal's structure and ground state.", "With spin–orbit coupling a gap in r²SCAN+rVV10 is usually too narrow, so it needn't be nearer the real one than the gap without."], "caution": "Some of these results are doubtful; see the notes after them.", "values": {"powder_d_pm_per_V": null, "largest_d_with_pump_and_harmonic_polarised_alike_pm_per_V": null}, "structure": {"cell": {"a": 3.941, "c": 23.933}, "sites": [["Ge", "3a", 0, 0, 0], ["Ge", "3a", 0, 0, 0.17], ["Te", "3a", 0, 0, 0.5681], ["Se", "3a", 0, 0, 0.3864]], "relaxed_in": "r²SCAN+rVV10", "starting_structure": "a calculated one from the Alexandria database"}, "ground_state": {"method": "r²SCAN+rVV10", "program": "dft", "energy_above_hull_meV_per_atom": 85, "magnetic_order": "none"}, "notes_on_the_results": {"notes": ["This run failed a check, so its figures are only in these notes, as calculated, and aren't given as values. In r²SCAN+rVV10 the gap is only 0.26 eV, under our limit of 0.3 eV, below which a response of third order may be far off.", "d = χ⁽²⁾/2 in pm/V, with x along a and z along c: d₃₃ = −437, d₃₁ = −126, d₂₂ = −121, and symmetry gives the rest.", "Kurtz and Perry's root mean square over orientations, as for a powder, is 266 pm/V. With the pump and its harmonic polarised alike, d reaches 437 pm/V, along c.", "The electrons' refractive index at low frequency is 4.103 for light polarised across c and 3.679 along it. Miller's ratio, the powder's d over the cube of the mean susceptibility of 14.7, is 0.083 pm/V. The run bounds its own numerical error at 1.12 pm/V in an entry of d.", "The remaining notes are on the crystal's structure and ground state.", "Another structure of this formula, one from the Materials Project in space group R-3m, whose strongest bonds, judged by their lengths, form a three-dimensional network, lies 11 meV per atom below the crystal.", "In r²SCAN+rVV10, a gap as narrow as this crystal's is often half the real one, or less."]}, "run_times": {"this_property": ["r²SCAN DFPT Raman tensors and χ⁽²⁾ with their ground state (4 atoms, 6×6×6 k-mesh, 14×14×14 k-mesh for the density and further k-points of its own for the field's response): 2.2 min on 16 vCPUs (AMD EPYC)."]}}